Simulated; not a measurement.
{"reaction": "InMe2(NHiPr) → InHMe2 + HN=CMe2", "what": "β-Hydride elimination from NHiPr in (isopropylamido)dimethylindium, in the gas", "ligands": {"Me": "methyl", "NHiPr": "isopropylamido"}, "about": "Each species is calculated as one uncharged molecule in vacuum, in its lowest form found, whatever its form in a real solid, liquid or vapour. Molecules are chosen to fill series, and some have never been made.", "series": ["β-Hydride elimination from NHiPr in MMe2(NHiPr), in the gas", "β-Hydride elimination from X in InMe2X, in the gas"], "method": {"program": "The DFT code, in Gaussian basis sets, with all electrons and scalar relativity (X2C).", "structures": "Shapes, conformers and spins were searched with the learned potential OrbMol-v2. The lowest few of each spin were then relaxed in PBE0-D3(BJ), which also gave the harmonic vibrations. That used x2c-TZVPPall on C and H, and the energies' basis on other atoms.", "energies": "Single points on those structures, each with a search for lower electronic states, in x2c-TZVPPall (quadruple zeta from K on) with added diffuse functions, and with no counterpoise correction. Open shells are unrestricted, and so is a singlet where that lowers it. Each species has the spin that is lowest in ωB97M-V, which is the main method. ωB97M(2) is a double hybrid.", "CCSD(T)": "On restricted Hartree–Fock orbitals, in x2c-TZVPPall, plus MP2's change on going to x2c-QZVPPall with added diffuse functions. Hf to Hg instead have cc-pwCVTZ-PP and cc-pwCVQZ-PP, with core potentials. The valence is correlated, with any shells just under it, and the rest is frozen. It isn't extrapolated to a complete basis.", "thermal_terms": "An ideal gas at 1 bar, of rigid rotors with PBE0-D3(BJ)'s unscaled harmonic vibrations. The entropy of modes under about 100 cm⁻¹ is damped by Grimme's formula. Only one conformer counts, so entropies and free energies of floppy molecules are rough. All the methods share these terms, and the spin–orbit shift.", "charges_and_bond_orders": "Intrinsic charges and spin populations come from the DFT code's own form of intrinsic atomic orbitals, and bond orders are Wiberg–Mayer indices in similar orbitals.", "spin_orbit_coupling": "Its shift is that of self-consistent two-component PBE0, in a triple-zeta basis with spin–orbit core potentials on heavy atoms. A light degenerate radical has its first-order lowering instead, and a free F, Cl or Br atom has its hydride's shift plus that lowering (an atom's from the DFT code's built-in PBE atom)."}, "check_against_measurements": "This kind of step is unchecked, as the check had no such case. On 16 measured enthalpies of reductive elimination (of H2, CH4, SiH4 or a halogen, mostly from groups 13 and 14), ωB97M-V is off by a mean of 11 kJ/mol (3.7%), and passes the marks that were set beforehand.", "check_of_the_search": "Of 139 random reactions that were searched again, with 2.5 times the effort and other random starts, 0 of 263 species and 2 of 32 saddles came out over 4 kJ/mol lower. The largest fall in a barrier was 41 kJ/mol (13%). The reaction enthalpies moved by a mean of 0.1 kJ/mol (0.04%). That leaves out 1 whose repeat hadn't ended.", "products_less_reactants": {"enthalpy_at_298_K_kJ_per_mol": {"ωB97M-V": 94.2, "PBE0-D3(BJ)": 101.5, "r²SCAN-D4": 97.6, "ωB97M(2)": 101.4, "CCSD(T)": 101.9}, "agreement": "The 5 values agree on its sign. They span 8 kJ/mol, or 8% of ωB97M-V's.", "its_parts_kJ_per_mol": {"ωB97M-V electronic energy": 113.3, "spin–orbit shift": -0.2, "PBE0-D3(BJ) zero-point energy": -19.9, "heating to 298 K": 1.0}, "PBE0-D3(BJ)_entropy_at_298_K_J_per_mol_K": 172, "ωB97M-V_Gibbs_energy_at_1_bar_kJ_per_mol": {"298 K": 43, "500 K": 6, "700 K": -32}, "D3(BJ)_dispersion's_part_of_PBE0's_value_kJ_per_mol": 10.9}, "barrier": {"path": "One step, in the reactant's spin, in which a hydrogen moves from the ligand's β carbon to the centre, through a four-membered ring. No other mechanism was searched, and one may be faster.", "search": "It's the lowest found in 16 tries with the learned potential OrbMol-v2, refined in PBE0-D3(BJ). Only the potential's own saddle, which lies close by, was followed downhill to both sides.", "check_against_measurements": "This reaction counts as unchecked, as the check had too few cases like it. A check on 9 measured activation energies (of β-hydride elimination from alkyls of B, Al and Ga, and of the decay of SiH4, Si2H6 and GeH4) missed its marks, as only 5 gave a saddle in PBE0. With ωB97M-V added for such saddles, 9 of the same cases give one, and ωB97M-V is off by a mean of 10 kJ/mol (6.3%), and most on Si2H6, whose saddle lies under its products. Its changes between like molecules are 83% off, and too few are clear for a verdict.", "from_the_separate_reactants_to_the_saddle_without_tunnelling": {"enthalpy_at_298_K_kJ_per_mol": {"ωB97M-V": 118.8, "PBE0-D3(BJ)": 115.1, "r²SCAN-D4": 101.8, "ωB97M(2)": 121.2, "CCSD(T)": 121.0}, "agreement": "The 5 values agree on its sign. They span 19 kJ/mol, or 16% of ωB97M-V's.", "its_parts_kJ_per_mol": {"ωB97M-V electronic energy": 133.9, "spin–orbit shift": 0.1, "PBE0-D3(BJ) zero-point energy": -13.1, "heating to 298 K": -2.1}, "PBE0-D3(BJ)_entropy_at_298_K_J_per_mol_K": -14, "ωB97M-V_Gibbs_energy_at_1_bar_kJ_per_mol": {"298 K": 123, "500 K": 124, "700 K": 125}, "D3(BJ)_dispersion's_part_of_PBE0's_value_kJ_per_mol": -4.1}, "saddle_in_PBE0-D3(BJ)": {"imaginary_wavenumber_cm⁻¹": 711, "breaking": [{"bond": "C–H", "length_Å": 1.68, "order": 0.29}, {"bond": "In–N", "length_Å": 2.281, "order": 0.45}], "forming": [{"bond": "In–H", "length_Å": 1.9, "order": 0.49}], "moving_hydrogen's_intrinsic_charge_e": -0.18, "centre's_intrinsic_charge_e": 0.89, "atoms_Å": "In 0.000 0.000 0.000; C -0.922 -1.153 1.555; H -1.775 -1.712 1.171; H -1.265 -0.476 2.337; H -0.206 -1.856 1.981; C -0.419 0.712 -1.983; H 0.427 1.295 -2.347; H -0.584 -0.123 -2.662; H -1.309 1.342 -1.979; C 3.262 1.673 0.157; C 2.084 1.172 0.945; C 2.419 0.446 2.218; N 0.929 1.855 0.947; H 2.960 1.997 -0.839; H 3.679 2.536 0.687; H 4.039 0.917 0.064; H 1.885 -0.235 0.049; H 3.151 -0.344 2.056; H 2.837 1.180 2.915; H 1.524 0.029 2.677; H 0.936 2.548 0.203"}}, "rates": {"method": "Transition-state theory for this one path, with no tunnelling or recrossing. It's capped where the step or its reverse would outrun the collisions of hard spheres 5 Å across. It's the forward rate alone, in the high-pressure limit, so a small molecule at a reactor's pressure can be far slower, and a surface far faster. The rates aren't checked against measurements, and an error of 10 kJ/mol changes one 8-fold at 300 °C. The methods share their entropies, whose error can be tenfold too, and isn't in the spread.", "200 °C": {"log10_of_the_rate_per_s": {"ωB97M-V": -0.7, "PBE0-D3(BJ)": -0.3, "r²SCAN-D4": 1.2, "ωB97M(2)": -1.0, "CCSD(T)": -0.9}, "spread_across_methods_in_powers_of_ten": 2.1, "in_ωB97M-V": {"set_by": "the saddle", "ΔH_kJ_per_mol": 118, "log10_of_the_prefactor_of_exp(−ΔH/RT)_per_s": 12.4}}, "300 °C": {"log10_of_the_rate_per_s": {"ωB97M-V": 1.7, "PBE0-D3(BJ)": 2.1, "r²SCAN-D4": 3.3, "ωB97M(2)": 1.5, "CCSD(T)": 1.5}, "spread_across_methods_in_powers_of_ten": 1.8, "in_ωB97M-V": {"set_by": "the saddle", "ΔH_kJ_per_mol": 118, "log10_of_the_prefactor_of_exp(−ΔH/RT)_per_s": 12.5}}, "400 °C": {"log10_of_the_rate_per_s": {"ωB97M-V": 3.5, "PBE0-D3(BJ)": 3.8, "r²SCAN-D4": 4.8, "ωB97M(2)": 3.3, "CCSD(T)": 3.3}, "spread_across_methods_in_powers_of_ten": 1.5, "in_ωB97M-V": {"set_by": "the saddle", "ΔH_kJ_per_mol": 118, "log10_of_the_prefactor_of_exp(−ΔH/RT)_per_s": 12.6}}}, "species": [{"species": "InMe2(NHiPr)", "name": "(isopropylamido)dimethylindium", "formula": "C5H14InN", "spin": "singlet", "starts_relaxed": {"by the learned potential": 32, "by DFT, until clearly higher": 3}, "in_PBE0-D3(BJ)": {"bonds_to_the_centre": [{"ligand": "Me", "count": 2, "distances_Å": {"In–C": 2.151}, "bond_order": 0.86, "relaxed_force_constant_N_per_m": 192, "ligand's_intrinsic_charge_e": -0.31}, {"ligand": "NHiPr", "count": 1, "distances_Å": {"In–N": 2.027}, "bond_order": 0.96, "relaxed_force_constant_N_per_m": 279, "ligand's_intrinsic_charge_e": -0.37}], "angles_degrees": {"C–In–C": [133], "C–In–N": [113, 114]}, "centre's_charge_e": {"intrinsic": 0.99, "Bader": 1.33}, "dipole_moment_D": 0.6, "highest_filled_level_eV": -6.03, "orbital_gap_eV": 5.49, "zero_point_energy_kJ_per_mol": 473.7, "entropy_at_298_K_J_per_mol_K": 462, "strongest_harmonic_infrared_bands_[cm⁻¹,km/mol]": [[736, 66], [1197, 107], [3033, 63], [3108, 70], [3125, 63]], "atoms_Å": "In 0.000 0.000 0.000; C -0.738 -0.858 1.829; H -1.825 -0.915 1.837; H -0.331 -1.862 1.954; H -0.412 -0.254 2.677; C -0.971 0.804 -1.740; H -0.621 0.282 -2.631; H -2.054 0.704 -1.674; H -0.722 1.860 -1.845; C 3.844 0.727 1.441; C 2.960 -0.404 0.928; C 3.813 -1.561 0.419; N 2.025 0.058 -0.074; H 4.449 1.133 0.625; H 3.234 1.539 1.841; H 4.526 0.384 2.223; H 2.369 -0.774 1.774; H 4.494 -1.930 1.190; H 4.417 -1.237 -0.434; H 3.181 -2.386 0.087; H 2.497 0.432 -0.886"}}, {"species": "InHMe2", "name": "hydridodimethylindium", "formula": "C2H7In", "spin": "singlet", "starts_relaxed": {"by the learned potential": 16, "by DFT, until clearly higher": 1}, "in_PBE0-D3(BJ)": {"bonds_to_the_centre": [{"ligand": "H", "count": 1, "distances_Å": {"In–H": 1.738}, "bond_order": 0.9, "relaxed_force_constant_N_per_m": 178, "ligand's_intrinsic_charge_e": -0.2}, {"ligand": "Me", "count": 2, "distances_Å": {"In–C": 2.158}, "bond_order": 0.87, "relaxed_force_constant_N_per_m": 190, "ligand's_intrinsic_charge_e": -0.33}], "angles_degrees": {"C–In–C": [120], "C–In–H": [119, 121]}, "centre's_charge_e": {"intrinsic": 0.86, "Bader": 1.19}, "dipole_moment_D": 0.58, "highest_filled_level_eV": -7.2, "orbital_gap_eV": 5.99, "zero_point_energy_kJ_per_mol": 199.5, "entropy_at_298_K_J_per_mol_K": 337, "strongest_harmonic_infrared_bands_[cm⁻¹,km/mol]": [[330, 43], [450, 137], [707, 136], [740, 63], [1764, 290]], "atoms_Å": "In 0.000 0.000 0.000; H -0.787 -0.810 -1.321; C -1.087 1.377 1.258; H -1.017 1.059 2.300; H -0.637 2.370 1.189; H -2.137 1.447 0.980; C 2.093 -0.374 0.373; H 2.431 0.105 1.291; H 2.689 0.008 -0.460; H 2.279 -1.447 0.442"}}, {"species": "HN=CMe2", "name": "2-propanimine", "formula": "C3H7N", "smiles": "CC(C)=N", "spin": "singlet"}], "run_times": ["search over shapes, conformers and spins, with the learned potential OrbMol-v2, 3 runs (10 to 21 atoms): 20 to 144 s each on 4 vCPUs (AMD EPYC).", "PBE0-D3(BJ) relaxations and vibrations, in the DFT code (21 atoms): 727 s on 8 vCPUs (Intel Xeon).", "single points in four functionals, with PBE0's charges and bond orders, in the DFT code, 2 runs (21 atoms): 117 to 183 s each on 8 vCPUs (AMD EPYC).", "PBE0-D3(BJ) relaxations and vibrations, in the DFT code, 2 runs (10 to 11 atoms): 34 to 87 s each on 4 vCPUs (AMD EPYC).", "single points in four functionals, with PBE0's charges and bond orders, in the DFT code, 2 runs (10 to 11 atoms): 56 to 69 s each on 4 vCPUs (AMD EPYC).", "PBE0 single points without and with spin–orbit coupling, in the DFT code, 2 runs (21 atoms): 16 to 17 s each on 8 vCPUs (AMD EPYC).", "CCSD(T) in a triple-zeta basis, and MP2 in a quadruple-zeta one, in the DFT code, 2 runs (21 atoms): 196 to 261 s each on 32 vCPUs (AMD EPYC).", "PBE0 single points without and with spin–orbit coupling, in the DFT code, 2 runs (10 to 11 atoms): 6 to 8 s each on 4 vCPUs (AMD EPYC).", "CCSD(T) in a triple-zeta basis, and MP2 in a quadruple-zeta one, in the DFT code, 2 runs (10 to 11 atoms): 25 to 32 s each on 8 vCPUs (AMD EPYC).", "search for the saddle point, with the learned potential OrbMol-v2 (21 atoms): 338 s on 4 vCPUs (AMD EPYC).", "PBE0-D3(BJ) saddle search and vibrations, in the DFT code (21 atoms): 140 s on 8 vCPUs (AMD EPYC)."]}